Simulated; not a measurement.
{"material": "amorphous Zr₀.₆Sn₀.₄O₂ on GaN", "family": "amorphous insulators on GaN and silicon carbide", "design": {"channel": "GaN", "host": "Zr", "guest": "Sn", "share": 0.4, "nitrogen": 0}, "what": "one periodic stack of amorphous Zr₀.₆Sn₀.₄O₂ and GaN(0001), with two interfaces", "formula": "Ga120Sn14Zr21H18N120O79", "method": "Quenched from the melt with the learned potential PET-MAD, and partly relaxed in r²SCAN with the channel's inner planes held. The barriers use this stack's line-up, HSE06 edges for the channel, and dielectric-dependent PBE0 edges for the vibrating glass. The channel is two mirrored halves, whose backs are capped with hydrogen and face each other across a gap.", "check_against_measurements": {"summary": "Barriers for holes were compared with 18 photoemission values from three groups, mostly of simple oxides on GaN. A change of insulator within one group's values was 0.63 eV off, against 1.03 eV for predicting no change, but among the metal oxides alone it was hardly better than predicting no change. Barriers for electrons failed the same check (1.6 eV off, no better than no change), and oxynitrides, the interface's own dipole and the other properties are unchecked.", "properties": {"barrier for holes": {"bar": "missed, with an error in a change of 0.63 eV, where 0.5 was allowed and predicting no change gives 1.03", "least_change_taken_as_resolved": "0.65 eV"}}, "failed": {"barrier for electrons": "an error in a change of 1.63 eV, against a bar of 0.50 and 1.60 for predicting no change"}}, "known_limit": "Against 12 measured cases on GaN and SiC, ten of this method's conduction edges were within about 0.8 eV, as often high as low. MgO's was about 3 eV too low, and that of an oxide of Al and Ti 1.5 eV too high. So a change in the barrier for electrons between insulators was no better than predicting none.", "caveats": ["By our own rule, a cell is partly crystallised if its cations' strongest Bragg peak is over half a perfect crystal's. Glassy ones have 0.15 to 0.4 of it, and some lie between.", "The hybrid's gaps of these glasses can miss those of real films by about 2 eV either way. Silica's is 9.9 eV against a measured 8.9 (Afanas'ev and Stesmans, 2000), and MgO's barriers on GaN are 2.3 eV for holes and 0.1 for electrons, against a measured 1.2 and 2.8 (Supardan and colleagues, 2019)."], "against_photoemission": "This very pair wasn't compared. In the check's ZrO₂ on GaN, the insulator's conduction edge over the channel's valence edge is 0.32 eV below one group's measured value, and the barrier for holes is 0.75 eV above one group's measured value. This design may miss by another amount.", "quench_ps": 13.8, "partly_crystallised": false, "strongest_bragg_peak_of_the_cations": 0.296, "barriers_ev": {"electrons": 0.667, "holes": 0.81}, "r2scan_gap_at_one_k_point_ev": 2.41, "largest_force_left_ev_angstrom": 0.078, "structure_from_learned_potential": {"lattice_angstrom": [[9.567, 5.524, 0.0], [-9.567, 5.524, 0.0], [0.0, 0.0, 44.785]], "sites_fractional": [["Ga", 0.9978, 0.4976, 0.6295], ["Ga", 0.1626, 0.83, 0.6263], ["Ga", 0.9949, 0.9966, 0.6245], ["Ga", 0.1702, 0.3363, 0.6282], ["Ga", 0.3347, 0.672, 0.6271], ["Ga", 0.3326, 0.1663, 0.6191], ["Ga", 0.5019, 0.5051, 0.6284], ["Ga", 0.6645, 0.8352, 0.6268], ["Ga", 0.4987, 0.9985, 0.6262], ["Ga", 0.6692, 0.3322, 0.6276], ["Ga", 0.8323, 0.6657, 0.625], ["Ga", 0.8377, 0.1656, 0.6264], ["N", 0.1634, 0.6636, 0.6128], ["N", 0.3295, 0.9979, 0.6117], ["N", 0.1652, 0.1671, 0.612], ["N", 0.3348, 0.5026, 0.6136], ["N", 0.4978, 0.8334, 0.6108], ["N", 0.5017, 0.335, 0.6133], ["N", 0.6655, 0.6679, 0.6121], ["N", 0.8315, 0.9996, 0.6112], ["N", 0.6688, 0.1666, 0.613], ["N", 0.8335, 0.4979, 0.6123], ["N", 0.999, 0.833, 0.6111], ["N", 0.0042, 0.3356, 0.6128], ["Ga", 0.1659, 0.6652, 0.5692], ["Ga", 0.3327, 0.9977, 0.5677], ["Ga", 0.1648, 0.1671, 0.5678], ["Ga", 0.3336, 0.5008, 0.5695], ["Ga", 0.4997, 0.8327, 0.5683], ["Ga", 0.5026, 0.3359, 0.5683], ["Ga", 0.6664, 0.6673, 0.5688], ["Ga", 0.8321, 0.9998, 0.5682], ["Ga", 0.6673, 0.1666, 0.5691], ["Ga", 0.8344, 0.4998, 0.5689], ["Ga", 0.0, 0.8331, 0.5681], ["Ga", 0.0009, 0.3345, 0.5692], ["N", 0.0, 0.5, 0.5542], ["N", 0.1667, 0.8333, 0.5542], ["N", 0.0, 0.0, 0.5542], ["N", 0.1667, 0.3333, 0.5542], ["N", 0.3333, 0.6667, 0.5542], ["N", 0.3333, 0.1667, 0.5542], ["N", 0.5, 0.5, 0.5542], ["N", 0.6667, 0.8333, 0.5542], ["N", 0.5, 0.0, 0.5542], ["N", 0.6667, 0.3333, 0.5542], ["N", 0.8333, 0.6667, 0.5542], ["N", 0.8333, 0.1667, 0.5542], ["Ga", 0.0, 0.5, 0.5105], ["Ga", 0.1667, 0.8333, 0.5105], ["Ga", 0.0, 0.0, 0.5105], ["Ga", 0.1667, 0.3333, 0.5105], ["Ga", 0.3333, 0.6667, 0.5105], ["Ga", 0.3333, 0.1667, 0.5105], ["Ga", 0.5, 0.5, 0.5105], ["Ga", 0.6667, 0.8333, 0.5105], ["Ga", 0.5, 0.0, 0.5105], ["Ga", 0.6667, 0.3333, 0.5105], ["Ga", 0.8333, 0.6667, 0.5105], ["Ga", 0.8333, 0.1667, 0.5105], ["N", 0.1667, 0.6667, 0.4962], ["N", 0.3333, 1.0, 0.4962], ["N", 0.1667, 0.1667, 0.4962], ["N", 0.3333, 0.5, 0.4962], ["N", 0.5, 0.8333, 0.4962], ["N", 0.5, 0.3333, 0.4962], ["N", 0.6667, 0.6667, 0.4962], ["N", 0.8333, 1.0, 0.4962], ["N", 0.6667, 0.1667, 0.4962], ["N", 0.8333, 0.5, 0.4962], ["N", 0.0, 0.8333, 0.4962], ["N", 1.0, 0.3333, 0.4962], ["Ga", 0.1667, 0.6667, 0.4525], ["Ga", 0.3333, 1.0, 0.4525], ["Ga", 0.1667, 0.1667, 0.4525], ["Ga", 0.3333, 0.5, 0.4525], ["Ga", 0.5, 0.8333, 0.4525], ["Ga", 0.5, 0.3333, 0.4525], ["Ga", 0.6667, 0.6667, 0.4525], ["Ga", 0.8333, 1.0, 0.4525], ["Ga", 0.6667, 0.1667, 0.4525], ["Ga", 0.8333, 0.5, 0.4525], ["Ga", 0.0, 0.8333, 0.4525], ["Ga", 1.0, 0.3333, 0.4525], ["N", 0.0, 0.5, 0.4382], ["N", 0.1667, 0.8333, 0.4382], ["N", 0.0, 0.0, 0.4382], ["N", 0.1667, 0.3333, 0.4382], ["N", 0.3333, 0.6667, 0.4382], ["N", 0.3333, 0.1667, 0.4382], ["N", 0.5, 0.5, 0.4382], ["N", 0.6667, 0.8333, 0.4382], ["N", 0.5, 0.0, 0.4382], ["N", 0.6667, 0.3333, 0.4382], ["N", 0.8333, 0.6667, 0.4382], ["N", 0.8333, 0.1667, 0.4382], ["Ga", 0.0, 0.5, 0.3945], ["Ga", 0.1667, 0.8333, 0.3945], ["Ga", 0.0, 0.0, 0.3945], ["Ga", 0.1667, 0.3333, 0.3945], ["Ga", 0.3333, 0.6667, 0.3945], ["Ga", 0.3333, 0.1667, 0.3945], ["Ga", 0.5, 0.5, 0.3945], ["Ga", 0.6667, 0.8333, 0.3945], ["Ga", 0.5, 0.0, 0.3945], ["Ga", 0.6667, 0.3333, 0.3945], ["Ga", 0.8333, 0.6667, 0.3945], ["Ga", 0.8333, 0.1667, 0.3945], ["N", 0.1667, 0.6667, 0.3802], ["N", 0.3333, 1.0, 0.3802], ["N", 0.1667, 0.1667, 0.3802], ["N", 0.3333, 0.5, 0.3802], ["N", 0.5, 0.8333, 0.3802], ["N", 0.5, 0.3333, 0.3802], ["N", 0.6667, 0.6667, 0.3802], ["N", 0.8333, 1.0, 0.3802], ["N", 0.6667, 0.1667, 0.3802], ["N", 0.8333, 0.5, 0.3802], ["N", 0.0, 0.8333, 0.3802], ["N", 1.0, 0.3333, 0.3802], ["H", 0.3333, 1.0, 0.3575], ["H", 0.1667, 0.1667, 0.3575], ["H", 0.3333, 0.5, 0.3575], ["H", 0.5, 0.8333, 0.3575], ["H", 0.6667, 0.6667, 0.3575], ["H", 0.6667, 0.1667, 0.3575], ["H", 0.8333, 0.5, 0.3575], ["H", 0.0, 0.8333, 0.3575], ["H", 1.0, 0.3333, 0.3575], ["Ga", 0.9998, 0.4985, 0.0005], ["Ga", 0.1678, 0.8312, 0.9994], ["Ga", 0.0007, 0.9986, 0.0005], ["Ga", 0.1677, 0.3339, 0.9989], ["Ga", 0.3328, 0.6617, 0.0014], ["Ga", 0.3327, 0.1605, 0.9959], ["Ga", 0.5044, 0.5021, 0.9997], ["Ga", 0.6682, 0.8301, 0.0016], ["Ga", 0.4967, 0.992, 0.9996], ["Ga", 0.6649, 0.3259, 0.9988], ["Ga", 0.8346, 0.6635, 0.0003], ["Ga", 0.8356, 0.1688, 0.0039], ["N", 0.1661, 0.6657, 0.0144], ["N", 0.3326, 0.9979, 0.0139], ["N", 0.1694, 0.1662, 0.0126], ["N", 0.3354, 0.4966, 0.0146], ["N", 0.5006, 0.8291, 0.0147], ["N", 0.4972, 0.3294, 0.0121], ["N", 0.67, 0.6649, 0.0152], ["N", 0.8354, 0.9993, 0.0151], ["N", 0.6631, 0.1592, 0.015], ["N", 0.8303, 0.4942, 0.0141], ["N", 0.0017, 0.832, 0.0139], ["N", 0.004, 0.3357, 0.0155], ["Ga", 0.1665, 0.6668, 0.0579], ["Ga", 0.3332, 0.0003, 0.0573], ["Ga", 0.1681, 0.1672, 0.0569], ["Ga", 0.3338, 0.4993, 0.0579], ["Ga", 0.5001, 0.8332, 0.0581], ["Ga", 0.4991, 0.3323, 0.0566], ["Ga", 0.667, 0.666, 0.0583], ["Ga", 0.8338, 0.9996, 0.0585], ["Ga", 0.6654, 0.1657, 0.0582], ["Ga", 0.8326, 0.4988, 0.0576], ["Ga", 0.0004, 0.8331, 0.0577], ["Ga", 0.0017, 0.3345, 0.0585], ["N", 0.0, 0.5, 0.0723], ["N", 0.1667, 0.8333, 0.0723], ["N", 0.0, 0.0, 0.0723], ["N", 0.1667, 0.3333, 0.0723], ["N", 0.3333, 0.6667, 0.0723], ["N", 0.3333, 0.1667, 0.0723], ["N", 0.5, 0.5, 0.0723], ["N", 0.6667, 0.8333, 0.0723], ["N", 0.5, 0.0, 0.0723], ["N", 0.6667, 0.3333, 0.0723], ["N", 0.8333, 0.6667, 0.0723], ["N", 0.8333, 0.1667, 0.0723], ["Ga", 0.0, 0.5, 0.116], ["Ga", 0.1667, 0.8333, 0.116], ["Ga", 0.0, 0.0, 0.116], ["Ga", 0.1667, 0.3333, 0.116], ["Ga", 0.3333, 0.6667, 0.116], ["Ga", 0.3333, 0.1667, 0.116], ["Ga", 0.5, 0.5, 0.116], ["Ga", 0.6667, 0.8333, 0.116], ["Ga", 0.5, 0.0, 0.116], ["Ga", 0.6667, 0.3333, 0.116], ["Ga", 0.8333, 0.6667, 0.116], ["Ga", 0.8333, 0.1667, 0.116], ["N", 0.1667, 0.6667, 0.1303], ["N", 0.3333, 1.0, 0.1303], ["N", 0.1667, 0.1667, 0.1303], ["N", 0.3333, 0.5, 0.1303], ["N", 0.5, 0.8333, 0.1303], ["N", 0.5, 0.3333, 0.1303], ["N", 0.6667, 0.6667, 0.1303], ["N", 0.8333, 1.0, 0.1303], ["N", 0.6667, 0.1667, 0.1303], ["N", 0.8333, 0.5, 0.1303], ["N", 0.0, 0.8333, 0.1303], ["N", 1.0, 0.3333, 0.1303], ["Ga", 0.1667, 0.6667, 0.174], ["Ga", 0.3333, 1.0, 0.174], ["Ga", 0.1667, 0.1667, 0.174], ["Ga", 0.3333, 0.5, 0.174], ["Ga", 0.5, 0.8333, 0.174], ["Ga", 0.5, 0.3333, 0.174], ["Ga", 0.6667, 0.6667, 0.174], ["Ga", 0.8333, 1.0, 0.174], ["Ga", 0.6667, 0.1667, 0.174], ["Ga", 0.8333, 0.5, 0.174], ["Ga", 0.0, 0.8333, 0.174], ["Ga", 1.0, 0.3333, 0.174], ["N", 0.0, 0.5, 0.1883], ["N", 0.1667, 0.8333, 0.1883], ["N", 0.0, 0.0, 0.1883], ["N", 0.1667, 0.3333, 0.1883], ["N", 0.3333, 0.6667, 0.1883], ["N", 0.3333, 0.1667, 0.1883], ["N", 0.5, 0.5, 0.1883], ["N", 0.6667, 0.8333, 0.1883], ["N", 0.5, 0.0, 0.1883], ["N", 0.6667, 0.3333, 0.1883], ["N", 0.8333, 0.6667, 0.1883], ["N", 0.8333, 0.1667, 0.1883], ["Ga", 0.0, 0.5, 0.232], ["Ga", 0.1667, 0.8333, 0.232], ["Ga", 0.0, 0.0, 0.232], ["Ga", 0.1667, 0.3333, 0.232], ["Ga", 0.3333, 0.6667, 0.232], ["Ga", 0.3333, 0.1667, 0.232], ["Ga", 0.5, 0.5, 0.232], ["Ga", 0.6667, 0.8333, 0.232], ["Ga", 0.5, 0.0, 0.232], ["Ga", 0.6667, 0.3333, 0.232], ["Ga", 0.8333, 0.6667, 0.232], ["Ga", 0.8333, 0.1667, 0.232], ["N", 0.1667, 0.6667, 0.2463], ["N", 0.3333, 1.0, 0.2463], ["N", 0.1667, 0.1667, 0.2463], ["N", 0.3333, 0.5, 0.2463], ["N", 0.5, 0.8333, 0.2463], ["N", 0.5, 0.3333, 0.2463], ["N", 0.6667, 0.6667, 0.2463], ["N", 0.8333, 1.0, 0.2463], ["N", 0.6667, 0.1667, 0.2463], ["N", 0.8333, 0.5, 0.2463], ["N", 0.0, 0.8333, 0.2463], ["N", 1.0, 0.3333, 0.2463], ["H", 0.3333, 1.0, 0.269], ["H", 0.1667, 0.1667, 0.269], ["H", 0.3333, 0.5, 0.269], ["H", 0.5, 0.8333, 0.269], ["H", 0.6667, 0.6667, 0.269], ["H", 0.6667, 0.1667, 0.269], ["H", 0.8333, 0.5, 0.269], ["H", 0.0, 0.8333, 0.269], ["H", 1.0, 0.3333, 0.269], ["O", 0.7785, 0.8744, 0.9051], ["Zr", 0.6993, 0.6791, 0.9291], ["O", 0.3864, 0.69, 0.9059], ["O", 0.4717, 0.989, 0.6657], ["Zr", 0.5487, 0.1398, 0.9287], ["O", 0.99, 0.4942, 0.9592], ["O", 0.5234, 0.5445, 0.9589], ["Sn", 0.9667, 0.1149, 0.8166], ["O", 0.3317, 0.6911, 0.6682], ["O", 0.6447, 0.8551, 0.666], ["O", 0.4635, 0.6703, 0.801], ["O", 0.6643, 0.0835, 0.7122], ["Sn", 0.2235, 0.5919, 0.8758], ["O", 0.1611, 0.8222, 0.9567], ["Zr", 0.1762, 0.2669, 0.8805], ["O", 0.3412, 0.2718, 0.8513], ["O", 0.6775, 0.0553, 0.9162], ["Zr", 0.8334, 0.3741, 0.8608], ["O", 0.0409, 0.5067, 0.8532], ["O", 0.9851, 0.9917, 0.6655], ["O", 0.3453, 0.3405, 0.9088], ["O", 0.8613, 0.4596, 0.8126], ["Zr", 0.1688, 0.1153, 0.7569], ["Zr", 0.9448, 0.6103, 0.9255], ["O", 0.5403, 0.5799, 0.9013], ["O", 0.0432, 0.1851, 0.7748], ["O", 0.6849, 0.4202, 0.8521], ["Sn", 0.7459, 0.0749, 0.7529], ["O", 0.4656, 0.0868, 0.8294], ["O", 0.8107, 0.9461, 0.7381], ["O", 0.9392, 0.2477, 0.7242], ["Sn", 0.8301, 0.0141, 0.9392], ["O", 0.0225, 0.907, 0.7634], ["O", 0.754, 0.7716, 0.8001], ["O", 0.0896, 0.0335, 0.8232], ["O", 0.1717, 0.4504, 0.8009], ["Zr", 0.3763, 0.4827, 0.7075], ["O", 0.3137, 0.2684, 0.7922], ["O", 0.2754, 0.7319, 0.843], ["O", 0.0158, 0.4922, 0.7643], ["O", 0.9939, 0.4871, 0.6715], ["Sn", 0.1455, 0.9851, 0.933], ["O", 0.8049, 0.7044, 0.7177], ["O", 0.7164, 0.2237, 0.7693], ["O", 0.5456, 0.2557, 0.8963], ["O", 0.7556, 0.569, 0.7732], ["O", 0.7706, 0.1808, 0.8559], ["Sn", 0.8136, 0.2885, 0.6941], ["Sn", 0.3899, 0.9287, 0.8576], ["O", 0.831, 0.6671, 0.6658], ["Zr", 0.5234, 0.8844, 0.6928], ["O", 0.5651, 0.8976, 0.8536], ["Sn", 0.747, 0.0156, 0.8777], ["Zr", 0.1232, 0.3896, 0.7558], ["O", 0.3241, 0.6507, 0.9607], ["O", 0.5583, 0.5318, 0.8334], ["O", 0.1708, 0.3578, 0.9581], ["O", 0.0399, 0.7228, 0.7951], ["Zr", 0.6801, 0.5096, 0.6961], ["O", 0.2825, 0.0289, 0.7749], ["Zr", 0.9884, 0.8309, 0.6918], ["Sn", 0.8184, 0.7845, 0.7579], ["O", 0.4639, 0.9602, 0.9589], ["Zr", 0.1673, 0.8239, 0.762], ["O", 0.5128, 0.5029, 0.6694], ["Sn", 0.3051, 0.1153, 0.8204], ["Sn", 0.8127, 0.4249, 0.7659], ["O", 0.3801, 0.9538, 0.9027], ["Zr", 0.1687, 0.6582, 0.6953], ["Zr", 0.3611, 0.4597, 0.814], ["O", 0.9536, 0.1671, 0.9083], ["O", 0.8965, 0.7076, 0.85], ["O", 0.1919, 0.5112, 0.7162], ["O", 0.4955, 0.6938, 0.7182], ["O", 0.2608, 0.7241, 0.781], ["O", 0.1425, 0.6688, 0.9077], ["O", 0.2031, 0.2804, 0.727], ["O", 0.1917, 0.3183, 0.6691], ["O", 0.3414, 0.5026, 0.7576], ["Zr", 0.6298, 0.8514, 0.8129], ["O", 0.6424, 0.2773, 0.9598], ["O", 0.1618, 0.4269, 0.905], ["Zr", 0.7573, 0.5846, 0.8209], ["O", 0.7647, 0.5664, 0.906], ["O", 0.3351, 0.8069, 0.725], ["O", 0.8448, 0.9552, 0.8477], ["O", 0.5697, 0.8974, 0.771], ["Zr", 0.0414, 0.1666, 0.6941], ["Zr", 0.5206, 0.4075, 0.8774], ["O", 0.7877, 0.4237, 0.7205], ["O", 0.6969, 0.8377, 0.9609], ["O", 0.8773, 0.1836, 0.6671], ["O", 0.3217, 0.1241, 0.9541], ["O", 0.8629, 0.1815, 0.963], ["O", 0.2112, 0.9401, 0.8516], ["O", 0.1288, 0.0715, 0.8942], ["O", 0.891, 0.4073, 0.906], ["O", 0.685, 0.3422, 0.669], ["O", 0.3035, 0.4806, 0.8564], ["Sn", 0.3175, 0.7933, 0.9336], ["O", 0.0498, 0.2513, 0.8475], ["Zr", 0.362, 0.5104, 0.9303], ["Zr", 0.0953, 0.5864, 0.81], ["Zr", 0.0176, 0.8981, 0.8632], ["O", 0.0118, 0.8172, 0.9081], ["O", 0.0668, 0.7401, 0.7219], ["O", 0.1027, 0.0302, 0.7137], ["O", 0.131, 0.8061, 0.6669], ["Sn", 0.9969, 0.3421, 0.9343], ["O", 0.8405, 0.6609, 0.9591], ["Sn", 0.4079, 0.7127, 0.7572], ["O", 0.5197, 0.4409, 0.7231], ["O", 0.7844, 0.0474, 0.7977], ["O", 0.9984, 0.0009, 0.9582]]}, "structure_after_r2scan": {"lattice_angstrom": [[9.567, 5.524, 0.0], [-9.567, 5.524, 0.0], [0.0, 0.0, 44.785]], "sites_fractional": [["Ga", 0.9973, 0.4972, 0.6295], ["Ga", 0.1615, 0.8298, 0.6265], ["Ga", 0.9944, 0.9963, 0.6244], ["Ga", 0.1695, 0.3358, 0.6281], ["Ga", 0.3339, 0.671, 0.6271], ["Ga", 0.3321, 0.1661, 0.6194], ["Ga", 0.5005, 0.5042, 0.6284], ["Ga", 0.6639, 0.8342, 0.627], ["Ga", 0.4979, 0.9972, 0.6262], ["Ga", 0.6685, 0.3319, 0.6274], ["Ga", 0.8315, 0.6648, 0.625], ["Ga", 0.8367, 0.1654, 0.6262], ["N", 0.1629, 0.6637, 0.6129], ["N", 0.329, 0.9976, 0.6118], ["N", 0.1649, 0.1669, 0.612], ["N", 0.334, 0.5017, 0.6134], ["N", 0.4976, 0.8325, 0.6109], ["N", 0.5012, 0.3347, 0.6132], ["N", 0.6648, 0.667, 0.6122], ["N", 0.8307, 0.999, 0.6112], ["N", 0.6677, 0.1659, 0.6129], ["N", 0.8333, 0.4975, 0.6123], ["N", 0.9982, 0.8323, 0.6111], ["N", 0.0036, 0.3352, 0.6128], ["Ga", 0.1657, 0.6652, 0.5693], ["Ga", 0.3327, 0.9977, 0.5679], ["Ga", 0.1648, 0.1672, 0.5679], ["Ga", 0.3335, 0.5007, 0.5694], ["Ga", 0.4997, 0.8327, 0.5684], ["Ga", 0.5025, 0.3359, 0.5684], ["Ga", 0.6664, 0.6673, 0.5689], ["Ga", 0.8319, 0.9996, 0.5682], ["Ga", 0.6672, 0.1666, 0.5691], ["Ga", 0.8345, 0.4998, 0.569], ["Ga", 0.9998, 0.8329, 0.5681], ["Ga", 0.0008, 0.3345, 0.5693], ["N", 0.0, 0.5, 0.5542], ["N", 0.1667, 0.8333, 0.5542], ["N", 0.0, 0.0, 0.5542], ["N", 0.1667, 0.3333, 0.5542], ["N", 0.3333, 0.6667, 0.5542], ["N", 0.3333, 0.1667, 0.5542], ["N", 0.5, 0.5, 0.5542], ["N", 0.6667, 0.8333, 0.5542], ["N", 0.5, 0.0, 0.5542], ["N", 0.6667, 0.3333, 0.5542], ["N", 0.8333, 0.6667, 0.5542], ["N", 0.8333, 0.1667, 0.5542], ["Ga", 0.0, 0.5, 0.5105], ["Ga", 0.1667, 0.8333, 0.5105], ["Ga", 0.0, 0.0, 0.5105], ["Ga", 0.1667, 0.3333, 0.5105], ["Ga", 0.3333, 0.6667, 0.5105], ["Ga", 0.3333, 0.1667, 0.5105], ["Ga", 0.5, 0.5, 0.5105], ["Ga", 0.6667, 0.8333, 0.5105], ["Ga", 0.5, 0.0, 0.5105], ["Ga", 0.6667, 0.3333, 0.5105], ["Ga", 0.8333, 0.6667, 0.5105], ["Ga", 0.8333, 0.1667, 0.5105], ["N", 0.1667, 0.6667, 0.4962], ["N", 0.3333, 1.0, 0.4962], ["N", 0.1667, 0.1667, 0.4962], ["N", 0.3333, 0.5, 0.4962], ["N", 0.5, 0.8333, 0.4962], ["N", 0.5, 0.3333, 0.4962], ["N", 0.6667, 0.6667, 0.4962], ["N", 0.8333, 1.0, 0.4962], ["N", 0.6667, 0.1667, 0.4962], ["N", 0.8333, 0.5, 0.4962], ["N", 0.0, 0.8333, 0.4962], ["N", 1.0, 0.3333, 0.4962], ["Ga", 0.1667, 0.6667, 0.4525], ["Ga", 0.3333, 1.0, 0.4525], ["Ga", 0.1667, 0.1667, 0.4525], ["Ga", 0.3333, 0.5, 0.4525], ["Ga", 0.5, 0.8333, 0.4525], ["Ga", 0.5, 0.3333, 0.4525], ["Ga", 0.6667, 0.6667, 0.4525], ["Ga", 0.8333, 1.0, 0.4525], ["Ga", 0.6667, 0.1667, 0.4525], ["Ga", 0.8333, 0.5, 0.4525], ["Ga", 0.0, 0.8333, 0.4525], ["Ga", 1.0, 0.3333, 0.4525], ["N", 0.0, 0.5, 0.4382], ["N", 0.1667, 0.8333, 0.4382], ["N", 0.0, 0.0, 0.4382], ["N", 0.1667, 0.3333, 0.4382], ["N", 0.3333, 0.6667, 0.4382], ["N", 0.3333, 0.1667, 0.4382], ["N", 0.5, 0.5, 0.4382], ["N", 0.6667, 0.8333, 0.4382], ["N", 0.5, 0.0, 0.4382], ["N", 0.6667, 0.3333, 0.4382], ["N", 0.8333, 0.6667, 0.4382], ["N", 0.8333, 0.1667, 0.4382], ["Ga", 0.0, 0.5, 0.3945], ["Ga", 0.1667, 0.8333, 0.3945], ["Ga", 0.0, 0.0, 0.3945], ["Ga", 0.1667, 0.3333, 0.3945], ["Ga", 0.3333, 0.6667, 0.3945], ["Ga", 0.3333, 0.1667, 0.3945], ["Ga", 0.5, 0.5, 0.3945], ["Ga", 0.6667, 0.8333, 0.3945], ["Ga", 0.5, 0.0, 0.3945], ["Ga", 0.6667, 0.3333, 0.3945], ["Ga", 0.8333, 0.6667, 0.3945], ["Ga", 0.8333, 0.1667, 0.3945], ["N", 0.1667, 0.6667, 0.3802], ["N", 0.3333, 1.0, 0.3802], ["N", 0.1667, 0.1667, 0.3802], ["N", 0.3333, 0.5, 0.3802], ["N", 0.5, 0.8333, 0.3802], ["N", 0.5, 0.3333, 0.3802], ["N", 0.6667, 0.6667, 0.3802], ["N", 0.8333, 1.0, 0.3802], ["N", 0.6667, 0.1667, 0.3802], ["N", 0.8333, 0.5, 0.3802], ["N", 0.0, 0.8333, 0.3802], ["N", 1.0, 0.3333, 0.3802], ["H", 0.3333, 1.0, 0.3575], ["H", 0.1667, 0.1667, 0.3575], ["H", 0.3333, 0.5, 0.3575], ["H", 0.5, 0.8333, 0.3575], ["H", 0.6667, 0.6667, 0.3575], ["H", 0.6667, 0.1667, 0.3575], ["H", 0.8333, 0.5, 0.3575], ["H", 0.0, 0.8333, 0.3575], ["H", 1.0, 0.3333, 0.3575], ["Ga", 0.0007, 0.5019, 0.0015], ["Ga", 0.168, 0.8341, 0.9995], ["Ga", 0.0012, 0.0018, 0.0004], ["Ga", 0.1689, 0.3371, 0.9992], ["Ga", 0.3333, 0.6647, 0.0012], ["Ga", 0.3339, 0.1636, 0.9961], ["Ga", 0.5052, 0.5058, 0.9993], ["Ga", 0.6695, 0.8336, 0.0008], ["Ga", 0.4971, 0.9947, 0.9997], ["Ga", 0.6653, 0.3293, 0.999], ["Ga", 0.8351, 0.6668, 0.0008], ["Ga", 0.836, 0.1713, 0.004], ["N", 0.1677, 0.6693, 0.0147], ["N", 0.3333, 0.0006, 0.0139], ["N", 0.1705, 0.1689, 0.0126], ["N", 0.3368, 0.5002, 0.0145], ["N", 0.5019, 0.8318, 0.0144], ["N", 0.4979, 0.3329, 0.0121], ["N", 0.6704, 0.6684, 0.015], ["N", 0.8361, 0.0019, 0.015], ["N", 0.6634, 0.1622, 0.0148], ["N", 0.8306, 0.4972, 0.0144], ["N", 0.0026, 0.8354, 0.014], ["N", 0.0046, 0.3381, 0.0157], ["Ga", 0.1669, 0.6675, 0.0581], ["Ga", 0.3333, 0.0006, 0.0574], ["Ga", 0.1682, 0.1675, 0.0569], ["Ga", 0.3339, 0.4998, 0.0578], ["Ga", 0.5005, 0.8336, 0.0579], ["Ga", 0.4989, 0.3329, 0.0566], ["Ga", 0.6669, 0.6666, 0.0581], ["Ga", 0.8338, 0.9997, 0.0584], ["Ga", 0.6653, 0.1659, 0.0581], ["Ga", 0.8324, 0.4992, 0.0579], ["Ga", 0.0006, 0.8337, 0.0578], ["Ga", 0.0017, 0.3347, 0.0586], ["N", 0.0, 0.5, 0.0723], ["N", 0.1667, 0.8333, 0.0723], ["N", 0.0, 0.0, 0.0723], ["N", 0.1667, 0.3333, 0.0723], ["N", 0.3333, 0.6667, 0.0723], ["N", 0.3333, 0.1667, 0.0723], ["N", 0.5, 0.5, 0.0723], ["N", 0.6667, 0.8333, 0.0723], ["N", 0.5, 0.0, 0.0723], ["N", 0.6667, 0.3333, 0.0723], ["N", 0.8333, 0.6667, 0.0723], ["N", 0.8333, 0.1667, 0.0723], ["Ga", 0.0, 0.5, 0.116], ["Ga", 0.1667, 0.8333, 0.116], ["Ga", 0.0, 0.0, 0.116], ["Ga", 0.1667, 0.3333, 0.116], ["Ga", 0.3333, 0.6667, 0.116], ["Ga", 0.3333, 0.1667, 0.116], ["Ga", 0.5, 0.5, 0.116], ["Ga", 0.6667, 0.8333, 0.116], ["Ga", 0.5, 0.0, 0.116], ["Ga", 0.6667, 0.3333, 0.116], ["Ga", 0.8333, 0.6667, 0.116], ["Ga", 0.8333, 0.1667, 0.116], ["N", 0.1667, 0.6667, 0.1303], ["N", 0.3333, 1.0, 0.1303], ["N", 0.1667, 0.1667, 0.1303], ["N", 0.3333, 0.5, 0.1303], ["N", 0.5, 0.8333, 0.1303], ["N", 0.5, 0.3333, 0.1303], ["N", 0.6667, 0.6667, 0.1303], ["N", 0.8333, 1.0, 0.1303], ["N", 0.6667, 0.1667, 0.1303], ["N", 0.8333, 0.5, 0.1303], ["N", 0.0, 0.8333, 0.1303], ["N", 1.0, 0.3333, 0.1303], ["Ga", 0.1667, 0.6667, 0.174], ["Ga", 0.3333, 1.0, 0.174], ["Ga", 0.1667, 0.1667, 0.174], ["Ga", 0.3333, 0.5, 0.174], ["Ga", 0.5, 0.8333, 0.174], ["Ga", 0.5, 0.3333, 0.174], ["Ga", 0.6667, 0.6667, 0.174], ["Ga", 0.8333, 1.0, 0.174], ["Ga", 0.6667, 0.1667, 0.174], ["Ga", 0.8333, 0.5, 0.174], ["Ga", 0.0, 0.8333, 0.174], ["Ga", 1.0, 0.3333, 0.174], ["N", 0.0, 0.5, 0.1883], ["N", 0.1667, 0.8333, 0.1883], ["N", 0.0, 0.0, 0.1883], ["N", 0.1667, 0.3333, 0.1883], ["N", 0.3333, 0.6667, 0.1883], ["N", 0.3333, 0.1667, 0.1883], ["N", 0.5, 0.5, 0.1883], ["N", 0.6667, 0.8333, 0.1883], ["N", 0.5, 0.0, 0.1883], ["N", 0.6667, 0.3333, 0.1883], ["N", 0.8333, 0.6667, 0.1883], ["N", 0.8333, 0.1667, 0.1883], ["Ga", 0.0, 0.5, 0.232], ["Ga", 0.1667, 0.8333, 0.232], ["Ga", 0.0, 0.0, 0.232], ["Ga", 0.1667, 0.3333, 0.232], ["Ga", 0.3333, 0.6667, 0.232], ["Ga", 0.3333, 0.1667, 0.232], ["Ga", 0.5, 0.5, 0.232], ["Ga", 0.6667, 0.8333, 0.232], ["Ga", 0.5, 0.0, 0.232], ["Ga", 0.6667, 0.3333, 0.232], ["Ga", 0.8333, 0.6667, 0.232], ["Ga", 0.8333, 0.1667, 0.232], ["N", 0.1667, 0.6667, 0.2463], ["N", 0.3333, 1.0, 0.2463], ["N", 0.1667, 0.1667, 0.2463], ["N", 0.3333, 0.5, 0.2463], ["N", 0.5, 0.8333, 0.2463], ["N", 0.5, 0.3333, 0.2463], ["N", 0.6667, 0.6667, 0.2463], ["N", 0.8333, 1.0, 0.2463], ["N", 0.6667, 0.1667, 0.2463], ["N", 0.8333, 0.5, 0.2463], ["N", 0.0, 0.8333, 0.2463], ["N", 1.0, 0.3333, 0.2463], ["H", 0.3333, 1.0, 0.269], ["H", 0.1667, 0.1667, 0.269], ["H", 0.3333, 0.5, 0.269], ["H", 0.5, 0.8333, 0.269], ["H", 0.6667, 0.6667, 0.269], ["H", 0.6667, 0.1667, 0.269], ["H", 0.8333, 0.5, 0.269], ["H", 0.0, 0.8333, 0.269], ["H", 1.0, 0.3333, 0.269], ["O", 0.7833, 0.8846, 0.9037], ["Zr", 0.7036, 0.6851, 0.9286], ["O", 0.3875, 0.7002, 0.9051], ["O", 0.4702, 0.9824, 0.6656], ["Zr", 0.5446, 0.1482, 0.9291], ["O", 0.9939, 0.5029, 0.9604], ["O", 0.5243, 0.551, 0.9587], ["Sn", 0.9518, 0.1176, 0.8167], ["O", 0.3294, 0.6858, 0.668], ["O", 0.6456, 0.8499, 0.6664], ["O", 0.4475, 0.6717, 0.8017], ["O", 0.6597, 0.0855, 0.7115], ["Sn", 0.2191, 0.5994, 0.8758], ["O", 0.1607, 0.8274, 0.9568], ["Zr", 0.1646, 0.2727, 0.8818], ["O", 0.3255, 0.2713, 0.8515], ["O", 0.6751, 0.0593, 0.9166], ["Zr", 0.8251, 0.3792, 0.8639], ["O", 0.0311, 0.5093, 0.8541], ["O", 0.986, 0.9926, 0.6652], ["O", 0.34, 0.3477, 0.9086], ["O", 0.8477, 0.4576, 0.8128], ["Zr", 0.1516, 0.1122, 0.7578], ["Zr", 0.9498, 0.6199, 0.9272], ["O", 0.5428, 0.5854, 0.9007], ["O", 0.0256, 0.1825, 0.7744], ["O", 0.6828, 0.432, 0.8539], ["Sn", 0.7288, 0.0725, 0.7532], ["O", 0.4485, 0.0906, 0.8298], ["O", 0.7862, 0.9383, 0.7378], ["O", 0.9353, 0.2502, 0.7236], ["Sn", 0.8339, 0.0229, 0.9384], ["O", 0.0022, 0.9016, 0.7635], ["O", 0.7359, 0.7685, 0.7997], ["O", 0.0693, 0.0301, 0.8231], ["O", 0.1541, 0.4442, 0.8012], ["Zr", 0.3704, 0.4789, 0.7079], ["O", 0.2942, 0.2652, 0.7924], ["O", 0.2624, 0.7358, 0.8425], ["O", 0.0004, 0.4874, 0.7645], ["O", 0.9928, 0.4877, 0.6715], ["Sn", 0.1473, 0.9923, 0.9328], ["O", 0.7975, 0.7038, 0.7174], ["O", 0.6971, 0.221, 0.7685], ["O", 0.5412, 0.2615, 0.8962], ["O", 0.7449, 0.5689, 0.773], ["O", 0.7638, 0.1862, 0.8574], ["Sn", 0.8112, 0.2902, 0.694], ["Sn", 0.3722, 0.9324, 0.8577], ["O", 0.8296, 0.6652, 0.6657], ["Zr", 0.5254, 0.8823, 0.693], ["O", 0.5479, 0.9017, 0.8532], ["Sn", 0.7264, 0.0122, 0.8773], ["Zr", 0.1122, 0.3896, 0.7555], ["O", 0.3258, 0.6584, 0.9604], ["O", 0.5436, 0.5229, 0.8318], ["O", 0.1734, 0.3666, 0.9587], ["O", 0.0236, 0.7192, 0.7969], ["Zr", 0.6747, 0.5083, 0.696], ["O", 0.2631, 0.0245, 0.776], ["Zr", 0.9831, 0.8297, 0.692], ["Sn", 0.798, 0.7802, 0.7573], ["O", 0.4658, 0.9667, 0.9588], ["Zr", 0.1458, 0.82, 0.7636], ["O", 0.5074, 0.5005, 0.6694], ["Sn", 0.2846, 0.1138, 0.8211], ["Sn", 0.7983, 0.4221, 0.7662], ["O", 0.3739, 0.9621, 0.903], ["Zr", 0.1695, 0.6622, 0.6951], ["Zr", 0.3472, 0.459, 0.8135], ["O", 0.9617, 0.1814, 0.9098], ["O", 0.8784, 0.7162, 0.8504], ["O", 0.188, 0.5139, 0.7169], ["O", 0.4901, 0.6872, 0.7192], ["O", 0.242, 0.7172, 0.7795], ["O", 0.1435, 0.6791, 0.9079], ["O", 0.1952, 0.2793, 0.7273], ["O", 0.1891, 0.318, 0.6691], ["O", 0.331, 0.5, 0.7589], ["Zr", 0.6159, 0.8519, 0.813], ["O", 0.6425, 0.2863, 0.9597], ["O", 0.1617, 0.4397, 0.9059], ["Zr", 0.7479, 0.5862, 0.8208], ["O", 0.7746, 0.5777, 0.9066], ["O", 0.3373, 0.8067, 0.7231], ["O", 0.8244, 0.9555, 0.8469], ["O", 0.5538, 0.8966, 0.7714], ["Zr", 0.0368, 0.1676, 0.6937], ["Zr", 0.5067, 0.4072, 0.8761], ["O", 0.782, 0.4238, 0.7205], ["O", 0.7007, 0.8458, 0.96], ["O", 0.8734, 0.1829, 0.667], ["O", 0.3249, 0.1285, 0.954], ["O", 0.8625, 0.1864, 0.9632], ["O", 0.1931, 0.9414, 0.8524], ["O", 0.1244, 0.0784, 0.8949], ["O", 0.8891, 0.4124, 0.9081], ["O", 0.6821, 0.3414, 0.6688], ["O", 0.2946, 0.4846, 0.8564], ["Sn", 0.3192, 0.8014, 0.9335], ["O", 0.0404, 0.2495, 0.848], ["Zr", 0.3651, 0.5212, 0.9298], ["Zr", 0.0803, 0.581, 0.8103], ["Zr", 0.9983, 0.903, 0.8646], ["O", 0.0078, 0.8244, 0.9089], ["O", 0.064, 0.7415, 0.7219], ["O", 0.0882, 0.0281, 0.7145], ["O", 0.1289, 0.8074, 0.667], ["Sn", 0.9994, 0.3509, 0.9358], ["O", 0.8405, 0.6677, 0.9599], ["Sn", 0.3958, 0.7106, 0.7571], ["O", 0.5139, 0.4372, 0.7231], ["O", 0.7696, 0.0489, 0.7975], ["O", 0.0013, 0.0085, 0.9581]]}, "definitions": "The barrier for holes is the channel's valence edge less the insulator's, and that for electrons is the insulator's conduction edge less the channel's. By our own rule, the glass's valence edge passes over one filled level for every 20 anions, which in oxides usually puts it 0.2 to 0.7 eV under the highest, and with nitrogen can put it further. Its conduction edge passes over up to as many empty levels that are spread over fewer than ten atoms.", "run_times": ["r²SCAN and HSE06 on the channel's crystal (4 atoms): 11 s on 16 vCPUs (Intel Xeon).", "melt, quench and vibrations of the glass with PET-MAD, 6 runs (105 atoms): 2,635 to 2,782 s each on 4 vCPUs (AMD EPYC).", "r²SCAN relaxation of the glass in the DFT code, 6 runs (105 atoms): 156 to 496 s each on 16 vCPUs (AMD EPYC, Intel Xeon).", "levels of the glass in the DFT code, once with HSE06 and twice with dielectric-dependent PBE0, 6 runs (105 atoms): 268 to 823 s each on 16 vCPUs (AMD EPYC, Intel Xeon).", "melt and quench of the insulator on the channel with PET-MAD, 10 runs (282 atoms): 1,412 to 3,982 s each on 16 vCPUs (AMD EPYC).", "r²SCAN relaxation of the stack in the DFT code, 10 runs (372 atoms): 296 to 666 s each on 16 vCPUs (AMD EPYC, Intel Xeon)."]}